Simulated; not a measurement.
{"formula": "La3Ni13B2", "space_group": "P6/mmm", "property": "magnetic moments under pressure", "method": {"name": "r²SCAN, from cells of slightly less and more volume with the shape and atoms relaxed, at 0 K", "program": "dft", "known_error": "In our tests of r²SCAN on three strongly magnetic metals, the net moment's fall with pressure was within 12% of the measured one in two of them, but three times too small in YFe₂, and in 29 crystals whose d ln m/d ln V was 1 or more, another meta-GGA found no magnetic order in half, and typically differed by a factor of two in the rest."}, "caution": "The crystal's structure or ground state is in some doubt; see the notes after the results.", "values": {"log_moment_slope_with_log_volume": 2.42, "hydrostatic_bulk_modulus_GPa": 150}, "structure": {"cell": {"a": 5.039, "c": 10.859}, "sites": [["La", "1a", 0, 0, 0], ["La", "2e", 0, 0, 0.3277], ["Ni", "3g", 0.5, 0, 0.5], ["Ni", "4h", "1/3", "2/3", 0.3192], ["Ni", "6i", 0.5, 0, 0.1319], ["B", "2c", "1/3", "2/3", 0]], "relaxed_in": "r²SCAN", "starting_structure": "a calculated one from the Materials Project"}, "ground_state": {"method": "r²SCAN", "program": "dft", "energy_above_hull_meV_per_atom": 5, "magnetic_order": "antiferromagnetic", "kind_of_order_is_decided_in_this_method": false}, "notes_on_the_results": {"notes": ["With 2% less and more volume (steps of 0.02 in ln V), and the shape and atoms relaxed, in the same magnetic order, the pressure changes by +3.14 and −2.86 GPa, which is a bulk modulus of 150 GPa. Each 1% of volume changes a by 0.35% and c by 0.29%.", "The integral of the spin density's size, which is 0.22 μB per atom, changes by −4.72% when squeezed and by +4.94% when stretched, so d ln m/d ln V is 2.42.", "The remaining notes are on the crystal's structure and ground state.", "The magnetic order is undecided, since the lowest states are too close to rank with confidence. DFT often gives a metal weak moments that the real one lacks, so this one's may not be real."]}, "run_times": {"this_property": ["r²SCAN relaxation in a fixed cell, 5 runs (36 atoms, 300 k-points, spin-polarised): from 52 s (1 step) to 1.9 min (4 steps) on 16 vCPUs (AMD EPYC), summing to 7.5 min."]}}